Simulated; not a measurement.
{"formula": "C16H24Mn2N2O10", "space_group": "P-1", "property": "band gap", "method": {"name": "HSE06, without phonons or spin–orbit coupling", "program": "dft", "known_error": "We have no test on such salts of divalent manganese, and in our tests on ten ionic halides without moments, to which it gave 4 to 6 eV, HSE06 was 1.1 to 2.6 eV narrower than the measured band gap."}, "notes": ["Excitations within a partly filled d shell can absorb light far below this gap.", "Coordinates of k are in the reciprocal axes of the conventional cell.", "The remaining notes are on the crystal's structure and ground state.", "r²SCAN+rVV10 can choose the wrong magnetic order, or give one to a crystal that really has none."], "structure": {"cell": {"a": 6.412, "b": 7.955, "c": 10.248, "alpha": 100.66, "beta": 102.93, "gamma": 105.63}, "sites": [["N", "2i", 0.0508, 0.2819, 0.0418], ["H", "2i", 0.0184, 0.5108, 0.8386], ["H", "2i", 0.06, 0.4021, 0.3783], ["H", "2i", 0.051, 0.9889, 0.7633], ["H", "2i", 0.2553, 0.205, 0.83], ["H", "2i", 0.2442, 0.6479, 0.9893], ["H", "2i", 0.2454, 0.4579, 0.6912], ["H", "2i", 0.1829, 0.7308, 0.8404], ["H", "2i", 0.3431, 0.491, 0.1672], ["H", "2i", 0.2493, 0.0463, 0.9296], ["H", "2i", 0.2837, 0.2914, 0.225], ["H", "2i", 0.3958, 0.5508, 0.584], ["H", "2i", 0.3921, 0.2962, 0.0808], ["Mn", "2i", 0.3982, 0.9693, 0.3541], ["C", "2i", 0.0218, 0.8393, 0.0813], ["C", "2i", 0.039, 0.4165, 0.4821], ["C", "2i", 0.1091, 0.6483, 0.9035], ["C", "2i", 0.1431, 0.0961, 0.8579], ["C", "2i", 0.1479, 0.7505, 0.5205], ["C", "2i", 0.2598, 0.4342, 0.5859], ["C", "2i", 0.281, 0.3434, 0.1331], ["C", "2i", 0.3357, 0.2707, 0.5562], ["O", "2i", 0.1448, 0.7891, 0.4063], ["O", "2i", 0.2299, 0.896, 0.1452], ["O", "2i", 0.2876, 0.1842, 0.4309], ["O", "2i", 0.2976, 0.8351, 0.6342], ["O", "2i", 0.4496, 0.2341, 0.6578]], "relaxed_in": "r²SCAN+rVV10", "starting_structure": "a measured one from the Crystallography Open Database"}, "values": {"band_gap_eV": 4.45, "gap_type": "indirect", "valence_top_at": "Γ", "conduction_bottom_at": "zone-boundary point k = (0, 0.5, 0)", "least_direct_gap_eV": 4.51, "least_direct_gap_at": "zone-boundary point k = (0, 0, 0.5)"}, "ground_state": {"method": "r²SCAN+rVV10", "program": "dft", "energy_above_hull_meV_per_atom": 122, "band_gap_eV": 2.62, "magnetic_order": "antiferromagnetic"}, "run_times": {"this_property": ["HSE06 single point with band energies (54 atoms, 18 k-points, bands at 6 k-points, spin-polarised): 2.2 min on 16 vCPUs (AMD EPYC)."]}}